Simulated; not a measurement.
{"formula": "CsCuCdO2", "space_group": "P2/c", "property": "spin–orbit splittings at the band edges", "method": {"name": "r²SCAN with spin–orbit coupling", "program": "dft", "known_error": "In our tests on 11 semiconductors with no atom heavier than tellurium, r²SCAN's split-off energies were typically 5% under the measured ones (in Carrier and Wei, arXiv:cond-mat/0403409), while its gaps are usually too narrow, and its spin splittings have had only one test against measurement (Sakano et al., arXiv:1205.3005)."}, "notes": ["The bands, and so the gap, were made self-consistent with spin–orbit coupling, with no atom moved.", "The crystal has an inversion, which with time reversal keeps every level twofold, so no band's spins are split.", "Coordinates of k are in the reciprocal axes of the conventional cell.", "The remaining notes are on the crystal's structure and ground state.", "r²SCAN binds monovalent Cu in oxides too weakly against divalent Cu and the metal, by about 0.1 eV for each Cu atom in our test against measurement. So it makes Cu₂O unstable against CuO and Cu, though the real one is stable.", "r²SCAN puts Cu's and Ag's filled d levels too high, so such a compound's gap is typically 0.8 to 1.5 eV too narrow, and can close."], "values": {"r²SCAN_gap_without_the_coupling_eV": 1.88, "r²SCAN_gap_with_the_coupling_eV": 1.86, "valence_top_at": "zone-boundary point k = (0, 0.5, 0)", "conduction_bottom_at": "Γ", "valence_spin_splitting_meV": 0, "valence_spin_splitting_coefficient_α_eV_Å": 0, "conduction_spin_splitting_meV": 0, "conduction_spin_splitting_coefficient_α_eV_Å": 0}, "structure": {"cell": {"a": 6.667, "b": 4.732, "c": 6.463, "beta": 104.16}, "sites": [["Cs", "2e", 0, 0.2701, 0.25], ["Cu", "2b", 0.5, 0.5, 0], ["Cd", "2f", 0.5, 0.9794, 0.25], ["O", "4g", 0.3125, 0.2141, 0.9618]], "relaxed_in": "r²SCAN", "starting_structure": "a calculated one from the Alexandria database"}, "ground_state": {"method": "r²SCAN", "program": "dft", "energy_above_hull_meV_per_atom": 46, "magnetic_order": "none"}, "notes_on_the_results": {"notes": ["Without the coupling, neither edge is a threefold level that lies clear of the other bands, so no split-off energy is given."]}, "run_times": {"this_property": ["r²SCAN+SOC single point with band energies (10 atoms, 48 k-points, with a search for the band edges over many further k-points): 17 s on 16 vCPUs (Intel Xeon)."]}}